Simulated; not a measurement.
{"formula": "Mg4TeSe2S", "space_group": "P-4m2", "property": "surface energy and band edges", "of": {"face": "(0 0 1)", "termination": "half a plane of Te, with Mg at 1.73 Å beneath it as cut"}, "method": {"name": "r²SCAN+rVV10 on a slab, with HSE06 for the band edges that are marked so", "program": "dft", "known_error": "In our tests on ten faces, ionisation energies were on average 0.4 eV off in HSE06 and 0.8 in r²SCAN, and up to 1.1 and 1.7 too low (MgO), and seven faces' affinities 0.3 and 0.4 eV off on average, and up to 0.9 and 1.2; the surface energy is untested."}, "notes": ["The band edges are the crystal's own, and leave out the face's states in the gap.", "The cut leaves half of one plane on each side, and a face that ends in a whole plane can have very different values.", "The cut breaks 11.0 Mg–Te (2.74 Å) bonds per nm², for the two new faces together.", "The slab is bare and stoichiometric. A learned potential (PET-OMat) chose its cut and starting positions, from which r²SCAN+rVV10 relaxed it, with its middle held. A reconstruction may have been missed.", "The values leave out spin–orbit coupling.", "The remaining notes are on the crystal's structure and ground state.", "The gap in r²SCAN+rVV10 is typically 20 to 30% too narrow, by our tests."], "caution": "Some of these results are doubtful; see the notes after them.", "values": {"surface_energy_J_per_m2": 0.93, "ionisation_energy_eV": 7.19, "electron_affinity_eV": 4.64, "ionisation_energy_hse06_eV": 7.45, "electron_affinity_hse06_eV": 4.58, "gap_at_face_eV": 1.46, "filled_surface_states_above_valence_top_eV": 1.09, "tensile_surface_stress_averaged_over_directions_N_per_m": 0.8, "outer_atoms_move_out_from_slab_middle_A": {"Te": 0.21}}, "structure": {"cell": {"a": 4.259, "c": 11.794}, "sites": [["Mg", "2g", 0, 0.5, 0.1467], ["Mg", "2g", 0, 0.5, 0.6077], ["Te", "1a", 0, 0, 0], ["Se", "2f", 0.5, 0.5, 0.2702], ["S", "1d", 0, 0, 0.5]], "relaxed_in": "r²SCAN+rVV10", "starting_structure": "a calculated one, made by putting other elements into a structure from the Materials Project or the Crystallography Open Database and relaxing it with the learned potential PET-OMat", "slab": {"atoms": 32, "thickness_A": 23.6, "surface_cell": {"a": 6.02, "b": 6.02, "gamma": 90.0}}}, "ground_state": {"method": "r²SCAN+rVV10", "program": "dft", "energy_above_hull_meV_per_atom": 48, "magnetic_order": "none"}, "notes_on_the_results": {"notes": ["Another cut of this face, which the learned potential puts about as low or lower, wasn't calculated to the end or failed a check."]}, "run_times": {"this_property": ["The learned potential PET-OMat, first guess at the structure, which DFT may not use (8 atoms): 12 s on 4 vCPUs (AMD EPYC).", "The learned potential PET-OMat, screening and relaxations of candidate slabs, 3 runs (at most 128 atoms): from 41 s (1 face) to 9.2 min (14 faces) on 16 vCPUs (AMD EPYC), summing to 11 min.", "r²SCAN+rVV10 relaxation in a fixed cell, 4 runs (cell with vacuum): from 20 s (32 atoms, 9 k-points, 4 steps) to 45 s (64 atoms, 3 k-points, 5 steps) on 16 vCPUs (AMD EPYC), summing to 2.0 min.", "r²SCAN+rVV10 relaxation in a fixed cell, 2 runs (cell with vacuum): 27 s (16 atoms, 9 k-points, 5 steps) and 1.7 min (24 atoms, 8 k-points, 4 steps) on 4 vCPUs.", "r²SCAN+rVV10 single point, 8 runs: from 12 s (32 atoms, 16 k-points, cell with vacuum) to 50 s (32 atoms, 81 k-points, cell with vacuum) on 16 vCPUs (AMD EPYC), summing to 3.7 min.", "r²SCAN+rVV10 single point, 8 runs: from 10 s (8 atoms, 60 k-points) to 38 s (24 atoms, 10 k-points, cell with vacuum) on 4 vCPUs (AMD EPYC), summing to 2.5 min.", "r²SCAN+rVV10 single point with band energies, 3 runs (cell with vacuum): from 22 s (32 atoms, 16 k-points, bands at 10 k-points) to 92 s (64 atoms, 8 k-points, bands at 14 k-points) on 16 vCPUs (AMD EPYC), summing to 2.7 min.", "r²SCAN+rVV10 single point with band energies, 2 runs (8 atoms, bands at 1 k-point): 6 s (36 k-points) and 8 s (50 k-points) on 4 vCPUs (AMD EPYC).", "HSE06 single point with band energies (8 atoms, 50 k-points, bands at 3 k-points): 11 s on 16 vCPUs (AMD EPYC).", "HSE06 single point, 3 runs (cell with vacuum): from 13 s (16 atoms, 4 k-points) to 53 s (24 atoms, 6 k-points) on 16 vCPUs (AMD EPYC), summing to 1.8 min.", "Together these used 5.9 vCPU-hours.", "These runs were for 4 cuts of its faces together."]}}